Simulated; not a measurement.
{"series": "Si on As in InAs", "what_changes": "the dopant's concentration, and with it the shape of its ordered array", "about": "These values are gathered from the members' own records, and the series may have further members that aren't given here. A pair of members is compared in the methods that have both. The methods disagree on it if two put it in opposite orders, each by more than any stated margin, and it's otherwise too close to tell if one is within that margin. Signs are counted likewise. A percentage is null where the mean size is within the margin. Agreement between methods doesn't show that they're right.", "quantities": [{"quantity": "free electrons for each dopant, with holes negative", "methods_and_checks": ["Plane-wave PAW calculations in VASP 6.6.1 (our patched build) of ordered supercells with the undoped lattice, on r²SCAN's structures (with rVV10 in a layered host), with no spin–orbit coupling. Our own script unfolds their bands onto the host's."], "members": [{"member": "1.56% of the As sites (2.8×10²⁰ cm⁻³)", "r²SCAN": -1.0, "TASK": -1.0, "LAK": -1.0}, {"member": "3.12% of the As sites (5.6×10²⁰ cm⁻³)", "HSE06": -1.0, "r²SCAN": -1.0, "TASK": -1.0, "LAK": -1.0}, {"member": "3.7% of the As sites (6.6×10²⁰ cm⁻³)", "HSE06": -1.0, "r²SCAN": -1.0, "TASK": -1.0, "LAK": -1.0}, {"member": "6.25% of the As sites (1.1×10²¹ cm⁻³)", "HSE06": -1.0, "r²SCAN": -1.0, "TASK": -1.0, "LAK": -1.0}], "agreement": {"margin": 0.15, "all methods": {"on_each_member's_sign": {"agree": 4, "disagree": 0}, "on_each_pair's_order": {"agree": 0, "disagree": 0, "too_close_to_tell": 6}}, "TASK against r²SCAN": {"on_each_member's_sign": {"agree": 4, "disagree": 0}, "on_each_pair's_order": {"agree": 0, "disagree": 0, "too_close_to_tell": 6}, "mean_difference": 0.0, "mean_absolute_difference_as_percent_of_the_mean_size": 0.0, "mean_absolute_difference_in_changes_between_members_as_percent_of_their_mean_size": null}, "LAK against r²SCAN": {"on_each_member's_sign": {"agree": 4, "disagree": 0}, "on_each_pair's_order": {"agree": 0, "disagree": 0, "too_close_to_tell": 6}, "mean_difference": 0.0, "mean_absolute_difference_as_percent_of_the_mean_size": 0.0, "mean_absolute_difference_in_changes_between_members_as_percent_of_their_mean_size": null}, "HSE06 against r²SCAN": {"on_each_member's_sign": {"agree": 3, "disagree": 0}, "on_each_pair's_order": {"agree": 0, "disagree": 0, "too_close_to_tell": 3}, "mean_difference": 0.0, "mean_absolute_difference_as_percent_of_the_mean_size": 0.0, "mean_absolute_difference_in_changes_between_members_as_percent_of_their_mean_size": null}}}, {"quantity": "the change in the gap between the host's band edges, at the undoped lattice, in eV", "methods_and_checks": ["Plane-wave PAW calculations in VASP 6.6.1 (our patched build) of ordered supercells with the undoped lattice, on r²SCAN's structures (with rVV10 in a layered host), with no spin–orbit coupling. Our own script unfolds their bands onto the host's. None of these functionals has the carriers' dynamical screening, which narrows a real doped crystal's gap, and only the hybrid has part of their exchange. The gap's narrowing by carriers missed our check: for Si in β-Ga₂O₃ and Zn in GaAs, HSE06 gave only about 12% of that inferred from measurements, and the meta-GGAs about 5%. For 11 isovalent dopants in tetrahedral hosts and In₂O₃, HSE06's change of gap, with the lattice free, always had the measured sign, and a median error of 0.02 eV, or 18% (15 to 34% in the meta-GGAs). It missed our check on the differences between one host's dopants. The array's shape matters. For 147 dopants in two shapes of cell, scaled to one concentration, r²SCAN's change of gap differed by a median of 0.012 eV (28% of it), and for one in ten by over 0.04 eV, or more than its own size. The edges are the host's own, at Γ and at Γ, and each is the mean of any states that the dopant splits, at one k-point of the cell. Its own states, a split-off one or another valley may lie further into the gap."], "members": [{"member": "1.56% of the As sites (2.8×10²⁰ cm⁻³)", "r²SCAN": -0.01, "TASK": -0.013, "LAK": -0.017}, {"member": "3.12% of the As sites (5.6×10²⁰ cm⁻³)", "HSE06": -0.013, "r²SCAN": 0.008, "TASK": 0.007, "LAK": -0.002}, {"member": "3.7% of the As sites (6.6×10²⁰ cm⁻³)", "HSE06": -0.039, "r²SCAN": -0.011, "TASK": -0.015, "LAK": -0.022}, {"member": "6.25% of the As sites (1.1×10²¹ cm⁻³)", "HSE06": 0.009, "r²SCAN": 0.035, "TASK": 0.036, "LAK": 0.021}], "agreement": {"margin": 0.01, "all methods": {"on_each_member's_sign": {"agree": 1, "disagree": 0, "too_close_to_tell": 3}, "on_each_pair's_order": {"agree": 5, "disagree": 0, "too_close_to_tell": 1}}, "TASK against r²SCAN": {"on_each_member's_sign": {"agree": 2, "disagree": 0, "too_close_to_tell": 2}, "on_each_pair's_order": {"agree": 5, "disagree": 0, "too_close_to_tell": 1}, "mean_difference": -0.00175, "mean_absolute_difference_as_percent_of_the_mean_size": 14.1, "mean_absolute_difference_in_changes_between_members_as_percent_of_their_mean_size": 10.9}, "LAK against r²SCAN": {"on_each_member's_sign": {"agree": 2, "disagree": 0, "too_close_to_tell": 2}, "on_each_pair's_order": {"agree": 5, "disagree": 0, "too_close_to_tell": 1}, "mean_difference": -0.0105, "mean_absolute_difference_as_percent_of_the_mean_size": 65.6, "mean_absolute_difference_in_changes_between_members_as_percent_of_their_mean_size": 14.1}, "HSE06 against r²SCAN": {"on_each_member's_sign": {"agree": 1, "disagree": 0, "too_close_to_tell": 2}, "on_each_pair's_order": {"agree": 3, "disagree": 0}, "mean_difference": -0.025, "mean_absolute_difference_as_percent_of_the_mean_size": 138.9, "mean_absolute_difference_in_changes_between_members_as_percent_of_their_mean_size": 15.2}}}, {"quantity": "the change in the gap once the lattice is free, in eV", "methods_and_checks": ["Plane-wave PAW calculations in VASP 6.6.1 (our patched build) of ordered supercells with the undoped lattice, on r²SCAN's structures (with rVV10 in a layered host), with no spin–orbit coupling. Our own script unfolds their bands onto the host's. None of these functionals has the carriers' dynamical screening, which narrows a real doped crystal's gap, and only the hybrid has part of their exchange. The gap's narrowing by carriers missed our check: for Si in β-Ga₂O₃ and Zn in GaAs, HSE06 gave only about 12% of that inferred from measurements, and the meta-GGAs about 5%. For 11 isovalent dopants in tetrahedral hosts and In₂O₃, HSE06's change of gap, with the lattice free, always had the measured sign, and a median error of 0.02 eV, or 18% (15 to 34% in the meta-GGAs). It missed our check on the differences between one host's dopants. The array's shape matters. For 147 dopants in two shapes of cell, scaled to one concentration, r²SCAN's change of gap differed by a median of 0.012 eV (28% of it), and for one in ten by over 0.04 eV, or more than its own size. The edges are the host's own, at Γ and at Γ, and each is the mean of any states that the dopant splits, at one k-point of the cell. Its own states, a split-off one or another valley may lie further into the gap. To that is added the undoped host's change of gap, in r²SCAN, under the strain that would free the doped cell."], "members": [{"member": "1.56% of the As sites (2.8×10²⁰ cm⁻³)", "r²SCAN": -0.007, "TASK": -0.01, "LAK": -0.014}, {"member": "3.12% of the As sites (5.6×10²⁰ cm⁻³)", "HSE06": -0.008, "r²SCAN": 0.013, "TASK": 0.012, "LAK": 0.003}, {"member": "3.7% of the As sites (6.6×10²⁰ cm⁻³)", "HSE06": -0.033, "r²SCAN": -0.005, "TASK": -0.009, "LAK": -0.016}, {"member": "6.25% of the As sites (1.1×10²¹ cm⁻³)", "HSE06": 0.02, "r²SCAN": 0.046, "TASK": 0.046, "LAK": 0.031}], "agreement": {"margin": 0.01, "all methods": {"on_each_member's_sign": {"agree": 1, "disagree": 0, "too_close_to_tell": 3}, "on_each_pair's_order": {"agree": 5, "disagree": 0, "too_close_to_tell": 1}}, "TASK against r²SCAN": {"on_each_member's_sign": {"agree": 2, "disagree": 0, "too_close_to_tell": 2}, "on_each_pair's_order": {"agree": 5, "disagree": 0, "too_close_to_tell": 1}, "mean_difference": -0.002, "mean_absolute_difference_as_percent_of_the_mean_size": 11.3, "mean_absolute_difference_in_changes_between_members_as_percent_of_their_mean_size": 7.9}, "LAK against r²SCAN": {"on_each_member's_sign": {"agree": 1, "disagree": 0, "too_close_to_tell": 3}, "on_each_pair's_order": {"agree": 5, "disagree": 0, "too_close_to_tell": 1}, "mean_difference": -0.0107, "mean_absolute_difference_as_percent_of_the_mean_size": 60.6, "mean_absolute_difference_in_changes_between_members_as_percent_of_their_mean_size": 14.1}, "HSE06 against r²SCAN": {"on_each_member's_sign": {"agree": 1, "disagree": 0, "too_close_to_tell": 2}, "on_each_pair's_order": {"agree": 3, "disagree": 0}, "mean_difference": -0.025, "mean_absolute_difference_as_percent_of_the_mean_size": 117.2, "mean_absolute_difference_in_changes_between_members_as_percent_of_their_mean_size": 13.7}}}, {"quantity": "the Fermi level's depth into the valence band, in eV", "methods_and_checks": ["Plane-wave PAW calculations in VASP 6.6.1 (our patched build) of ordered supercells with the undoped lattice, on r²SCAN's structures (with rVV10 in a layered host), with no spin–orbit coupling. Our own script unfolds their bands onto the host's. The rise of the absorption edge, or of the Fermi level over the valence edge, missed our check: for 10 donors in oxides and GaN, HSE06's was always above the measured one, by a median of 0.24 eV, or 82%, and the meta-GGAs' by 0.23 to 0.29 eV. It had the right order in 39 of the 41 pairs of one lab's samples that differ by over 0.05 eV. Between two shapes of cell, for 120 donors and acceptors in r²SCAN, the dopant's effect on the Fermi level differed by a median of 0.006 eV (2% of its depth), and for one in ten by over 0.04 eV (9%). Its effect on the mass differed by under 4% of the mass for nine in ten."], "members": [{"member": "1.56% of the As sites (2.8×10²⁰ cm⁻³)", "r²SCAN": 0.112, "TASK": 0.115, "LAK": 0.107}, {"member": "3.12% of the As sites (5.6×10²⁰ cm⁻³)", "HSE06": 0.183, "r²SCAN": 0.173, "TASK": 0.178, "LAK": 0.165}, {"member": "3.7% of the As sites (6.6×10²⁰ cm⁻³)", "HSE06": 0.216, "r²SCAN": 0.201, "TASK": 0.207, "LAK": 0.193}, {"member": "6.25% of the As sites (1.1×10²¹ cm⁻³)", "HSE06": 0.273, "r²SCAN": 0.257, "TASK": 0.265, "LAK": 0.246}], "agreement": {"margin": 0.03, "all methods": {"on_each_member's_sign": {"agree": 4, "disagree": 0}, "on_each_pair's_order": {"agree": 5, "disagree": 0, "too_close_to_tell": 1}}, "TASK against r²SCAN": {"on_each_member's_sign": {"agree": 4, "disagree": 0}, "on_each_pair's_order": {"agree": 5, "disagree": 0, "too_close_to_tell": 1}, "mean_difference": 0.0055, "mean_absolute_difference_as_percent_of_the_mean_size": 3.0, "mean_absolute_difference_in_changes_between_members_as_percent_of_their_mean_size": 3.5}, "LAK against r²SCAN": {"on_each_member's_sign": {"agree": 4, "disagree": 0}, "on_each_pair's_order": {"agree": 5, "disagree": 0, "too_close_to_tell": 1}, "mean_difference": -0.008, "mean_absolute_difference_as_percent_of_the_mean_size": 4.3, "mean_absolute_difference_in_changes_between_members_as_percent_of_their_mean_size": 3.9}, "HSE06 against r²SCAN": {"on_each_member's_sign": {"agree": 3, "disagree": 0}, "on_each_pair's_order": {"agree": 2, "disagree": 0, "too_close_to_tell": 1}, "mean_difference": 0.0137, "mean_absolute_difference_as_percent_of_the_mean_size": 6.5, "mean_absolute_difference_in_changes_between_members_as_percent_of_their_mean_size": 7.1}}}, {"quantity": "the holes' optical mass, in free electron masses", "methods_and_checks": ["Plane-wave PAW calculations in VASP 6.6.1 (our patched build) of ordered supercells with the undoped lattice, on r²SCAN's structures (with rVV10 in a layered host), with no spin–orbit coupling. Our own script unfolds their bands onto the host's. The masses missed our check against measured plasma energies: for 10 pairs of host and dopant, HSE06's median error was 32%, and the meta-GGAs' 19 to 34%. In HSE06, Mo in In₂O₃ got no mass, and counts as a miss. P in Ge was within 1%, Sn in In₂O₃ about 10% too light, C in GaAs 45% too heavy, and Nb in SrTiO₃ 65% too light. Two labs' masses for Al in ZnO themselves differ by a factor of 1.8. Between two shapes of cell, for 120 donors and acceptors in r²SCAN, the dopant's effect on the Fermi level differed by a median of 0.006 eV (2% of its depth), and for one in ten by over 0.04 eV (9%). Its effect on the mass differed by under 4% of the mass for nine in ten."], "members": [{"member": "1.56% of the As sites (2.8×10²⁰ cm⁻³)", "r²SCAN": 0.47, "TASK": 0.455, "LAK": 0.489}, {"member": "3.12% of the As sites (5.6×10²⁰ cm⁻³)", "HSE06": 0.436, "r²SCAN": 0.461, "TASK": 0.448, "LAK": 0.479}, {"member": "3.7% of the As sites (6.6×10²⁰ cm⁻³)", "HSE06": 0.444, "r²SCAN": 0.469, "TASK": 0.456, "LAK": 0.487}, {"member": "6.25% of the As sites (1.1×10²¹ cm⁻³)", "HSE06": 0.453, "r²SCAN": 0.477, "TASK": 0.462, "LAK": 0.496}], "agreement": {"margin": 0.04, "all methods": {"on_each_member's_sign": {"agree": 4, "disagree": 0}, "on_each_pair's_order": {"agree": 0, "disagree": 0, "too_close_to_tell": 6}}, "TASK against r²SCAN": {"on_each_member's_sign": {"agree": 4, "disagree": 0}, "on_each_pair's_order": {"agree": 0, "disagree": 0, "too_close_to_tell": 6}, "mean_difference": -0.014, "mean_absolute_difference_as_percent_of_the_mean_size": 3.0, "mean_absolute_difference_in_changes_between_members_as_percent_of_their_mean_size": null}, "LAK against r²SCAN": {"on_each_member's_sign": {"agree": 4, "disagree": 0}, "on_each_pair's_order": {"agree": 0, "disagree": 0, "too_close_to_tell": 6}, "mean_difference": 0.0185, "mean_absolute_difference_as_percent_of_the_mean_size": 3.9, "mean_absolute_difference_in_changes_between_members_as_percent_of_their_mean_size": null}, "HSE06 against r²SCAN": {"on_each_member's_sign": {"agree": 3, "disagree": 0}, "on_each_pair's_order": {"agree": 0, "disagree": 0, "too_close_to_tell": 3}, "mean_difference": -0.0247, "mean_absolute_difference_as_percent_of_the_mean_size": 5.3, "mean_absolute_difference_in_changes_between_members_as_percent_of_their_mean_size": null}}}, {"quantity": "the holes' optical mass over that of the undoped host's rigid bands with as many, less one, in %", "methods_and_checks": ["Plane-wave PAW calculations in VASP 6.6.1 (our patched build) of ordered supercells with the undoped lattice, on r²SCAN's structures (with rVV10 in a layered host), with no spin–orbit coupling. Our own script unfolds their bands onto the host's. Between two shapes of cell, for 120 donors and acceptors in r²SCAN, the dopant's effect on the Fermi level differed by a median of 0.006 eV (2% of its depth), and for one in ten by over 0.04 eV (9%). Its effect on the mass differed by under 4% of the mass for nine in ten."], "members": [{"member": "1.56% of the As sites (2.8×10²⁰ cm⁻³)", "r²SCAN": 3.0, "TASK": 4.0, "LAK": 4.0}, {"member": "3.12% of the As sites (5.6×10²⁰ cm⁻³)", "HSE06": -1.0, "r²SCAN": -1.0, "TASK": -1.0, "LAK": 0.0}, {"member": "3.7% of the As sites (6.6×10²⁰ cm⁻³)", "HSE06": -1.0, "r²SCAN": 0.0, "TASK": 0.0, "LAK": 0.0}, {"member": "6.25% of the As sites (1.1×10²¹ cm⁻³)", "HSE06": -4.0, "r²SCAN": -3.0, "TASK": -3.0, "LAK": -3.0}], "agreement": {"margin": 8.0, "all methods": {"on_each_member's_sign": {"agree": 0, "disagree": 0, "too_close_to_tell": 4}, "on_each_pair's_order": {"agree": 0, "disagree": 0, "too_close_to_tell": 6}}, "TASK against r²SCAN": {"on_each_member's_sign": {"agree": 0, "disagree": 0, "too_close_to_tell": 4}, "on_each_pair's_order": {"agree": 0, "disagree": 0, "too_close_to_tell": 6}, "mean_difference": 0.25, "mean_absolute_difference_as_percent_of_the_mean_size": null, "mean_absolute_difference_in_changes_between_members_as_percent_of_their_mean_size": null}, "LAK against r²SCAN": {"on_each_member's_sign": {"agree": 0, "disagree": 0, "too_close_to_tell": 4}, "on_each_pair's_order": {"agree": 0, "disagree": 0, "too_close_to_tell": 6}, "mean_difference": 0.5, "mean_absolute_difference_as_percent_of_the_mean_size": null, "mean_absolute_difference_in_changes_between_members_as_percent_of_their_mean_size": null}, "HSE06 against r²SCAN": {"on_each_member's_sign": {"agree": 0, "disagree": 0, "too_close_to_tell": 3}, "on_each_pair's_order": {"agree": 0, "disagree": 0, "too_close_to_tell": 3}, "mean_difference": -0.667, "mean_absolute_difference_as_percent_of_the_mean_size": null, "mean_absolute_difference_in_changes_between_members_as_percent_of_their_mean_size": null}}}, {"quantity": "the rise of the vertical absorption edge with holes, at the undoped lattice, in eV", "methods_and_checks": ["Plane-wave PAW calculations in VASP 6.6.1 (our patched build) of ordered supercells with the undoped lattice, on r²SCAN's structures (with rVV10 in a layered host), with no spin–orbit coupling. Our own script unfolds their bands onto the host's. None of these functionals has the carriers' dynamical screening, which narrows a real doped crystal's gap, and only the hybrid has part of their exchange. The rise of the absorption edge, or of the Fermi level over the valence edge, missed our check: for 10 donors in oxides and GaN, HSE06's was always above the measured one, by a median of 0.24 eV, or 82%, and the meta-GGAs' by 0.23 to 0.29 eV. It had the right order in 39 of the 41 pairs of one lab's samples that differ by over 0.05 eV."], "members": [{"member": "1.56% of the As sites (2.8×10²⁰ cm⁻³)", "r²SCAN": 0.212, "TASK": 0.207, "LAK": 0.189}, {"member": "3.12% of the As sites (5.6×10²⁰ cm⁻³)", "HSE06": 0.344, "r²SCAN": 0.353, "TASK": 0.348, "LAK": 0.319}, {"member": "3.7% of the As sites (6.6×10²⁰ cm⁻³)", "HSE06": 0.369, "r²SCAN": 0.382, "TASK": 0.374, "LAK": 0.344}, {"member": "6.25% of the As sites (1.1×10²¹ cm⁻³)", "HSE06": 0.547, "r²SCAN": 0.554, "TASK": 0.551, "LAK": 0.505}], "agreement": {"margin": 0.03, "all methods": {"on_each_member's_sign": {"agree": 4, "disagree": 0}, "on_each_pair's_order": {"agree": 5, "disagree": 0, "too_close_to_tell": 1}}, "TASK against r²SCAN": {"on_each_member's_sign": {"agree": 4, "disagree": 0}, "on_each_pair's_order": {"agree": 5, "disagree": 0, "too_close_to_tell": 1}, "mean_difference": -0.00525, "mean_absolute_difference_as_percent_of_the_mean_size": 1.4, "mean_absolute_difference_in_changes_between_members_as_percent_of_their_mean_size": 1.4}, "LAK against r²SCAN": {"on_each_member's_sign": {"agree": 4, "disagree": 0}, "on_each_pair's_order": {"agree": 5, "disagree": 0, "too_close_to_tell": 1}, "mean_difference": -0.036, "mean_absolute_difference_as_percent_of_the_mean_size": 9.6, "mean_absolute_difference_in_changes_between_members_as_percent_of_their_mean_size": 7.8}, "HSE06 against r²SCAN": {"on_each_member's_sign": {"agree": 3, "disagree": 0}, "on_each_pair's_order": {"agree": 2, "disagree": 0, "too_close_to_tell": 1}, "mean_difference": -0.00967, "mean_absolute_difference_as_percent_of_the_mean_size": 2.2, "mean_absolute_difference_in_changes_between_members_as_percent_of_their_mean_size": 3.0}}}, {"quantity": "the lattice's mean linear strain over the dopants' density, in Å³", "methods_and_checks": ["r²SCAN in VASP 6.6.1 (our patched build): the stress of an ordered supercell, relaxed at the undoped lattice, over the host's stiffness. Against measured lattices, for 17 dopants in Si, Ge, diamond, GaAs, GaSb and two oxides, the median error in the strain over the dopants' density was 0.25 Å³, or 9%, with every sign right, which passed our check. In those oxides, Nb's in SrTiO₃ was 1% too large, and Sn's in In₂O₃ 37% too small. It has no layered host."], "members": [{"member": "1.56% of the As sites (2.8×10²⁰ cm⁻³)", "r²SCAN": -0.61}, {"member": "3.12% of the As sites (5.6×10²⁰ cm⁻³)", "r²SCAN": -0.55}, {"member": "3.7% of the As sites (6.6×10²⁰ cm⁻³)", "r²SCAN": -0.55}, {"member": "6.25% of the As sites (1.1×10²¹ cm⁻³)", "r²SCAN": -0.58}]}]}